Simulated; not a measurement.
{"formula": "Fe8Ir", "space_group": "I4/mmm", "property": "electric field gradients and quadrupole couplings", "method": {"name": "r²SCAN", "program": "dft", "known_error": "These runs use the DFT code's usual PAW data, as the ground state did."}, "notes": ["The gradients are for atoms at rest. Vzz is the tensor's principal value of largest size. A coupling is the size of eQVzz/h, for the isotope's tabulated quadrupole moment Q (Stone, IAEA, INDC(NDS)-0833, 2021). A site's number counts its element's sites in the structure's order.", "Spin–orbit coupling is left out, which can move the gradients at and beside Ir. In our tests it moved some heavy elements' by next to nothing, and Bi's in Bi₂Se₃ by over half.", "The gradients are those of the magnetic state, whose order, uneven filling of the orbitals or slight distortion can give a site a gradient or an asymmetry that the structure's symmetry forbids. Where it makes a site's atoms differ, the largest is given. An NQR line leaves out the hyperfine field of that order, which would split it.", "The remaining notes are on the crystal's structure and ground state.", "r²SCAN puts the magnetic metals Cr, Fe and Co too low in energy beside many of their compounds, so one that has been made can seem unstable, most of all where that element is among its competing phases.", "r²SCAN can give a metal moments that are too large, or that the real one lacks, and can choose the wrong order."], "caution": "Some of these results are doubtful; see the notes after them.", "structure": {"cell": {"a": 8.709, "c": 2.894}, "sites": [["Fe", "8h", 0.33, 0.33, 0], ["Fe", "8i", 0.3355, 0, 0], ["Ir", "2a", 0, 0, 0]], "relaxed_in": "r²SCAN", "starting_structure": "a calculated one from the Alexandria database"}, "values": {"sites": {"Fe1": {"Vzz_1e21_V_per_m2": -0.62, "asymmetry": 0.36}, "Fe2": {"Vzz_1e21_V_per_m2": -0.67, "asymmetry": 0.26}, "Ir": {"Vzz_1e21_V_per_m2": 3.2, "asymmetry": 0.0, "Vzz_axis": "along c", "isotope": "191Ir", "quadrupole_coupling_size_MHz": 63.2, "highest_NQR_line_MHz": 31.6}}}, "ground_state": {"method": "r²SCAN", "program": "dft", "energy_above_hull_meV_per_atom": 6, "magnetic_order": "ferromagnetic"}, "notes_on_the_results": {"notes": ["By Löwdin's projections in the DFT code, Ir's d orbitals hold 8.12 electrons, and dxy + dx²−y² − (dxz + dyz)/2 − dz² is +0.06, with z along the axis of Vzz. These counts move charge from anions to cations, so they compare only between sites with like neighbours, and to about 0.03 electron. A positive imbalance makes Vzz more positive, but uneven p orbitals, which aren't counted, often outweigh it.", "The gradient at Ir is less sure than the known error says.", "At Fe1 and Fe2, a coarser mesh of k-points may change the gradient by up to a quarter, or by 0.04 × 10²¹ V/m² where it is small."]}, "run_times": {"this_property": ["r²SCAN single point with electric field gradients (9 atoms, 3,993 k-points, spin-polarised): 59 s on 16 vCPUs (Intel Xeon).", "r²SCAN single point with electric field gradients on a coarser k-mesh as a check (9 atoms, 2,187 k-points, spin-polarised): 3.1 min on 4 vCPUs (Intel Xeon).", "r²SCAN single point (9 atoms, 768 k-points, spin-polarised): 93 s on 4 vCPUs (AMD EPYC).", "Together these used 34 vCPU-minutes."]}}